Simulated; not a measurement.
{"film": "amorphous InGaZnO₄ of low density (4.75 g/cm³)", "atoms_in_a_cell": {"In": 24, "Ga": 24, "Zn": 24, "O": 96}, "method": "Plane-wave PAW calculations in our DFT code, on periodic amorphous cells of about 72 metal atoms, which a learned potential quenched and r²SCAN relaxed. The other methods are single points there, and the nuclei are at rest. DD-PBE0 has 1/ε∞ of exact exchange, and HISS is a double range-separated hybrid. DD-RSH-CAM has Thomas and Fermi's range here, counting the d shells, which isn't fitted to ε(q) as the published method's is. In the gaps that share is 0.337 and that range 1.24 Å⁻¹, while for ε∞ DD-PBE0's share is 1.11 over r²SCAN's ε∞ of the cell. The structures are from the one k-point (¼, ¼, ¼), and the levels and masses from a 2×2×2 mesh that includes Γ. Permittivities are by perturbation theory, with the field on a shifted 2×2×2 mesh. The middle of the smooth cutoff is at 540 eV, or 510 in the hybrids and 570 in TASK, and the ageing's trials were at 330.", "film's_making": "The film is modelled by 8 cubic, periodic and stoichiometric cells of 168 atoms, with no surface and no hydrogen of their own. A learned potential cooled each from a melt, at 10 K/ps from 1,900 to 700 K, in a swollen box that it then released, which left it less dense, with wider voids. r²SCAN relaxed the cells to zero pressure, though a cube keeps a shear stress of about 1 GPa, and aged them: it put a vacancy (neutral, and +2) or a proton at each O, or a hydride beside each metal atom, relaxed, undid that and relaxed again, and kept any form that was over 0.04 eV lower with no O–O or metal–metal bond. A wider search can still find lower ones. A sputtered or ALD film isn't made so, and its structure may differ.", "definitions": "The gap is from the highest filled level to the lowest empty one. The former is a localised tail state, so it isn't a Tauc gap. An edge's zero is the electrostatic potential within 0.5 Å of the O nuclei, less the free atom's, as a mean. It depends on the PAW datasets, so only changes between films in one method mean anything. Those aren't band offsets, since the zero moves with O's neighbours, as a core level does. The mass is the mean of three at the conduction band's minimum, with no carriers. The ions' part is harmonic and at fixed strain, and one soft mode can raise it greatly, so a film's is its cells' median. A metal atom is bonded to each O within 2.65 Å for In, 2.4 for Ga and 2.5 for Zn. The number of atoms that a state is spread over is the inverse of the sum of their shares' squares. Bragg strength is the mean of the three largest |⟨exp(ik·r)⟩|², and crystal-like atoms are counted by Steinhardt's q₆, each for the more ordered of the cations and the anions. A cell that passed 0.35 or 25% was dropped.", "known_errors": "In one cell of InGaZnO₄, Γ alone gave gaps within 0.05 eV (1.1%) of this mesh's in r²SCAN, TASK, HSE06, PBE0, DD-RSH-CAM and G₀W₀, and finer meshes raised r²SCAN's ε∞ by 0.4%. G₀W₀'s gap there, at Γ, was 21% wider from HSE06 than from r²SCAN. Before any ageing, eight cells of InGaZnO₄ that were three times as large had mean gaps at Γ 11 ± 4% narrower in r²SCAN and 7 ± 2% in HSE06 than eight of this size (with standard errors). So the gap isn't converged in size, probably since a larger cell holds a deeper tail state. In r²SCAN those cells were 1.3 ± 0.8% denser, and their mean bonds 0.1 to 0.2% longer. For ten cells drawn at random across the films, r²SCAN in VASP (at 600 eV, with its own PAW datasets) gave gaps at Γ 1.2 to 2.7% narrower than our DFT code's, and pressures of 0.8 to 1.1 GPa, which our DFT code's stiffnesses turn into 0.8 to 1.2% more volume. With harder datasets, at 750 eV and Γ alone, one of them had −0.6 GPa.", "lab_check": "Against measured films, r²SCAN's densities of InGaZnO₄, In₂O₃ and Ga₂O₃ were 2.3% off and the peaks of six bond lengths 0.9% (root mean squares), within our bars of 5 and 2%. Ten measured gaps, of eight compositions from In:Ga:Zn 1:0:1 to Ga₂O₃, were compared with the nearest of ours. On average HSE06's were 21% too narrow, which misses our bar of 15%, r²SCAN's 56%, TASK's 25% and those of G₀W₀ on r²SCAN 6%, while HISS's were 8% too wide, DD-PBE0's 9% and DD-RSH-CAM's 34%. A measured gap is an extrapolated onset, which leaves out the tail states that set these. HSE06's changes with composition were off by 18% of the measured changes (0.14 eV), within our bar of 50%. With no bar set, for InGaZnO₄ and Ga₂O₃ the root of DD-PBE0's ε∞ was 3 to 5% under the refractive index at 620 to 980 nm, and that ε∞ with the ions' part was 1 and 10% over the static permittivity. The masses and edges weren't checked.", "cell": 1, "structure_in_r²SCAN": {"cube's_side_Å": 13.9184, "positions_Å": ["In 8.595 9.018 12.116", "In 10.835 2.839 1.834", "In 9.332 8.056 2.754", "In 0.350 10.495 0.795", "In 7.049 10.386 1.337", "In 6.830 0.674 6.886", "In 7.074 4.647 4.931", "In 1.115 3.781 11.364", "In 11.601 13.291 13.314", "In 2.569 12.941 13.844", "In 11.755 13.884 4.512", "In 5.017 6.789 5.725", "In 6.361 6.721 2.446", "In 3.956 5.011 10.854", "In 1.291 7.066 12.277", "In 2.541 8.652 6.300", "In 6.055 0.139 0.971", "In 8.421 1.682 4.172", "In 11.718 4.865 11.685", "In 0.154 4.443 0.426", "In 0.844 12.885 3.519", "In 4.400 2.312 12.830", "In 0.590 7.353 1.825", "In 8.861 3.537 7.402", "Ga 3.586 8.764 2.817", "Ga 0.622 1.078 12.932", "Ga 10.338 10.744 0.440", "Ga 12.779 1.405 10.526", "Ga 6.260 2.833 9.645", "Ga 5.925 7.549 11.056", "Ga 2.646 11.549 5.936", "Ga 12.404 8.450 12.972", "Ga 6.200 5.243 13.292", "Ga 1.375 10.770 8.625", "Ga 7.902 9.289 5.728", "Ga 5.953 10.521 10.085", "Ga 7.349 1.559 12.485", "Ga 6.689 11.776 7.247", "Ga 10.164 6.450 13.565", "Ga 9.796 5.496 4.268", "Ga 10.885 10.855 11.302", "Ga 10.590 10.205 6.598", "Ga 5.293 9.966 5.008", "Ga 8.410 5.662 11.108", "Ga 7.028 12.999 3.529", "Ga 13.235 1.154 1.585", "Ga 9.525 11.066 3.720", "Ga 3.870 12.169 3.037", "Zn 6.445 5.465 8.616", "Zn 3.205 10.014 11.598", "Zn 3.605 8.252 8.999", "Zn 11.637 5.988 2.346", "Zn 2.391 1.322 10.373", "Zn 8.611 12.525 12.880", "Zn 9.681 12.855 6.852", "Zn 13.408 11.025 6.173", "Zn 9.139 3.482 13.138", "Zn 5.660 0.053 10.137", "Zn 12.001 11.446 2.429", "Zn 2.712 12.605 10.959", "Zn 12.256 8.111 4.696", "Zn 11.270 1.060 7.923", "Zn 4.145 7.700 13.759", "Zn 5.610 12.178 12.631", "Zn 9.863 2.910 10.297", "Zn 7.315 3.358 1.538", "Zn 0.784 9.630 3.756", "Zn 9.763 13.893 1.950", "Zn 0.236 10.617 11.584", "Zn 12.291 12.133 9.029", "Zn 8.908 10.361 8.776", "Zn 3.848 13.095 8.106", "O 1.081 2.841 13.271", "O 6.936 10.494 8.537", "O 6.373 5.509 6.721", "O 11.569 6.935 12.456", "O 2.302 12.127 7.621", "O 5.117 4.216 9.385", "O 8.755 7.006 12.482", "O 8.470 10.452 13.630", "O 6.070 1.290 8.689", "O 10.700 4.450 3.100", "O 13.263 8.674 0.694", "O 3.734 11.764 12.422", "O 8.238 6.285 3.587", "O 7.753 3.832 9.140", "O 10.232 2.516 8.444", "O 11.803 2.908 10.881", "O 5.716 6.981 12.819", "O 13.454 0.573 3.296", "O 10.908 9.653 12.858", "O 12.540 11.220 10.762", "O 12.283 0.201 9.233", "O 7.130 13.689 12.969", "O 13.851 11.097 2.753", "O 8.948 2.048 11.810", "O 5.837 11.829 0.595", "O 6.829 10.900 5.623", "O 13.655 5.085 12.314", "O 6.122 12.226 10.763", "O 9.777 12.563 0.522", "O 4.639 4.404 12.786", "O 6.360 2.184 0.084", "O 4.557 10.404 3.308", "O 3.131 2.914 11.189", "O 13.899 7.926 3.798", "O 10.697 12.559 3.222", "O 9.095 9.308 4.360", "O 0.594 2.084 10.264", "O 7.443 8.456 1.849", "O 4.002 10.338 6.223", "O 12.910 2.951 1.414", "O 5.471 5.702 4.033", "O 7.305 3.223 3.453", "O 12.227 11.506 0.453", "O 7.204 6.574 10.081", "O 5.293 13.292 2.951", "O 9.521 9.928 10.515", "O 12.938 0.535 12.179", "O 6.645 5.151 1.120", "O 10.617 4.647 13.523", "O 13.875 8.654 11.877", "O 9.907 11.512 5.479", "O 4.617 7.797 1.670", "O 1.905 9.103 2.123", "O 10.755 0.424 6.247", "O 4.276 9.864 9.949", "O 2.000 0.201 12.075", "O 3.631 13.880 9.797", "O 1.321 10.252 5.499", "O 9.972 4.942 10.559", "O 13.628 11.175 8.052", "O 2.886 8.424 12.591", "O 7.638 2.447 6.114", "O 4.442 6.981 10.193", "O 7.558 13.872 5.016", "O 0.628 0.261 0.661", "O 1.985 5.620 10.921", "O 7.771 0.318 2.303", "O 12.124 9.536 5.910", "O 1.137 11.425 13.159", "O 1.731 11.053 10.408", "O 9.078 9.228 7.135", "O 1.531 6.223 0.274", "O 3.531 8.064 4.516", "O 9.013 2.640 0.937", "O 10.591 11.396 8.097", "O 10.909 6.988 4.018", "O 2.740 12.652 4.503", "O 9.113 4.765 5.779", "O 5.938 1.798 11.249", "O 2.431 12.347 1.930", "O 10.356 10.075 2.191", "O 10.340 1.387 3.441", "O 1.942 9.071 8.249", "O 13.353 12.586 5.093", "O 11.498 0.731 0.995", "O 7.829 11.443 2.996", "O 4.174 0.513 0.005", "O 7.580 4.507 12.304", "O 6.662 9.239 11.284", "O 10.426 7.126 1.277", "O 13.398 5.641 1.944", "O 5.322 13.005 6.986", "O 7.990 13.017 7.689", "O 10.259 12.492 11.855", "O 6.316 8.427 5.238", "O 3.775 7.301 7.250"], "greatest_shear_stress_from_being_held_cubic_GPa": 0.9}, "network_in_r²SCAN": {"percent_of_atoms_by_their_number_of_bonds": {"In": {"4": 8, "5": 75, "6": 17}, "Ga": {"4": 92, "5": 8}, "Zn": {"3": 17, "4": 79, "5": 4}, "O": {"3": 74, "4": 26}}, "bonds'_quartiles_Å": {"In–O": [2.084, 2.132, 2.207], "Ga–O": [1.827, 1.852, 1.883], "Zn–O": [1.911, 1.955, 2.006]}, "percent_of_linked_polyhedra_that_share": {"a corner": 81, "an edge": 19, "a face": 0}, "radius_of_a_cell's_widest_void_to_the_nuclei_Å": 4.6, "Bragg_strength": 0.13, "percent_of_crystal-like_atoms": 0, "mean_Bader_charges_e": {"In": 1.93, "Ga": 1.93, "Zn": 1.31, "O": -1.29}}, "edge_states_in_HSE06": {"highest_filled": {"atoms_that_it_is_spread_over": 24, "percent_on": {"In": 2, "Ga": 1, "Zn": 14, "O": 83}}, "lowest_empty": {"atoms_that_it_is_spread_over": 140, "percent_on": {"In": 24, "Ga": 11, "Zn": 13, "O": 52}}}, "values": {"gap, in eV": {"r²SCAN": 1.61, "TASK": 2.62, "HSE06": 2.76, "HISS": 3.64, "DD-PBE0": 4.31, "DD-RSH-CAM": 5.12, "G₀W₀ on r²SCAN": 3.41}, "valence edge against a reference at the O atoms, in eV": {"r²SCAN": -10.22, "TASK": -10.72, "HSE06": -11.09, "HISS": -12.11, "DD-PBE0": -12.15, "DD-RSH-CAM": -13.0}, "conduction edge against a reference at the O atoms, in eV": {"r²SCAN": -8.61, "TASK": -8.11, "HSE06": -8.33, "HISS": -8.47, "DD-PBE0": -7.84, "DD-RSH-CAM": -7.88}, "electron's effective mass, in m₀": {"r²SCAN": 0.306, "TASK": 0.371, "HSE06": 0.33}, "optical permittivity ε∞": {"r²SCAN": 3.33, "DD-PBE0": 2.92}, "ions' part of the static permittivity": {"r²SCAN": 5.0}, "density, in g/cm³": {"r²SCAN": 4.64}, "mean In–O bond, in Å": {"r²SCAN": 2.159}, "mean Ga–O bond, in Å": {"r²SCAN": 1.863}, "mean Zn–O bond, in Å": {"r²SCAN": 1.973}, "mean number of bonds of In": {"r²SCAN": 5.08}, "mean number of bonds of Ga": {"r²SCAN": 4.08}, "mean number of bonds of Zn": {"r²SCAN": 3.88}, "mean number of bonds of O": {"r²SCAN": 3.26}}, "ageing_in_r²SCAN": {"trials": 430, "of_which_lowered_the_cell": 4, "lower_forms_taken": 3, "each_cell's_fall_in_energy_eV": [0.53], "like_trials_afterwards_at_random_sites": 24, "falls_of_over_0.04_eV_in_those": []}, "note_on_the_runs": "A run of the ageing, or of its test, holds dozens to hundreds of relaxations, of which only the longest gives the steps and atoms below. A figure in a warning there is one run's.", "run_times": ["anneals by molecular dynamics, and relaxations with a learned potential, and not DFT, 7 runs (168 atoms): 103 to 1,117 s each on one shared H100.", "r²SCAN relaxation of the atoms and the volume, in our DFT code, 2 runs (168 atoms): 9 to 11 s each on one H200.", "r²SCAN relaxations that age the cell, in our DFT code, 2 runs (167 to 169 atoms): 750 to 1,221 s each on one H200.", "permittivities by perturbation theory, in r²SCAN and then DD-PBE0, in our DFT code (168 atoms): 242 s on one H200.", "single points in r²SCAN, TASK, HSE06, HISS, DD-PBE0, DD-RSH-CAM, with the search for lower states, in our DFT code (168 atoms): 227 s on one H200.", "G₀W₀ on r²SCAN, in our DFT code (168 atoms): 43 s on one H200.", "effective masses by perturbation theory, in r²SCAN, TASK and HSE06, in our DFT code (168 atoms): 27 s on one H200.", "r²SCAN relaxations that test the cell's ageing, in our DFT code (167 atoms): 95 s on one H200."]}